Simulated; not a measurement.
{"formula": "FeRhCu2", "space_group": "I-4m2", "property": "orbital make-up of the electronic states", "method": {"name": "r²SCAN, with Löwdin's projections of the states", "program": "our DFT code", "known_error": "In our tests on 61 crystals, our DFT code and VASP agreed within 0.05 eV on a centre and 1 point on a share nine times in ten, but another choice of orbitals often changes a share by 10 to 60% of itself, and typically moves a centre by 0.1 eV, or by 0.3 for an early metal's d and 0.7 for a metal's p."}, "notes": ["Our DFT code projects the states on free atoms' orbitals, made orthogonal by Löwdin's method, and our own script averages over energy, so counts and shares are approximate.", "A shell's centre is the mean energy of the middle 80% of its filled states, over all its element's atoms, and its marks are the means around their 10% and 90% points. Its count includes its share of the bonds, so a formally empty shell has one too.", "Energies are from the Fermi level, and states are counted down to −12 eV. A shell may have gaps between its marks, so its centre is a mean and needn't be a level. Weight in a distant band can pull a mark far out, and the centre too.", "Densities of states are of both spins, and are converged to about 5%, except beside narrow peaks and in dips. Those at the Fermi level are averaged over about 0.1 eV, so beside a steep edge they take in its tail.", "The rest of the states lies in shells that aren't named, such as most elements' outer s, or in no orbital, as between the atoms. Most metals' empty p shells aren't projected on, so their neighbours' counts and shares take in part of that weight.", "The remaining notes are on the crystal's structure and ground state.", "r²SCAN puts the magnetic metals Cr, Fe and Co too low in energy beside many of their compounds, so one that has been made can seem unstable, most of all where that element is among its competing phases.", "r²SCAN can give a metal moments that are too large, or that the real one lacks, and can choose the wrong order."], "values": {"filled_shells": {"Fe 3d": {"electrons_per_atom": 6.5, "centre_eV": -3.55, "lower_mark_eV": -5.3, "upper_mark_eV": -1.0}, "Rh 4d": {"electrons_per_atom": 8.6, "centre_eV": -2.71, "lower_mark_eV": -5.2, "upper_mark_eV": -0.9}, "Cu 3d": {"electrons_per_atom": 9.7, "centre_eV": -3.07, "lower_mark_eV": -4.6, "upper_mark_eV": -1.6}}, "states_at_the_fermi_level_per_eV_per_atom": 0.49, "mean_states_per_eV_per_atom_in_ranges_from_the_fermi_level": {"−1.5 to 0 eV": 1.04, "−0.3 to 0 eV": 0.48, "0 to 0.3 eV": 0.47, "0 to 1.5 eV": 0.71}, "shares_at_the_fermi_level_percent": {"Fe 3d": 38, "Rh 4d": 25, "Cu 3d": 13, "the rest": 25}, "states_at_the_fermi_level_per_eV_per_atom_of_its_element": {"Fe 3d": 0.74, "Rh 4d": 0.49, "Cu 3d": 0.12}}, "structure": {"cell": {"a": 3.737, "c": 7.09}, "sites": [["Fe", "2a", 0, 0, 0], ["Rh", "2c", 0, 0.5, 0.25], ["Cu", "2b", 0, 0, 0.5], ["Cu", "2d", 0, 0.5, 0.75]], "relaxed_in": "r²SCAN", "starting_structure": "a calculated one from the Alexandria database"}, "ground_state": {"method": "r²SCAN", "program": "our DFT code", "energy_above_hull_meV_per_atom": 89, "magnetic_order": "ferromagnetic"}, "notes_on_the_results": {"notes": ["Within 1.5 eV of the Fermi level the density of states, per eV and atom and averaged over about 0.1 eV, is highest (2.09) at −1.25 eV. Within 1.5 eV of the Fermi level it is lowest (0.32) at −0.60 eV."]}, "run_times": {"this_property": ["Our DFT code, r²SCAN single point with density of states (4 atoms, 11×11×11 k-mesh, 20×20×20 k-mesh for the density of states, spin-polarised): 34 s on 16 vCPUs (AMD EPYC)."]}}